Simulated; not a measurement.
{"formula": "La2Cu2O5", "space_group": "P-1", "property": "magnetic ground state among collinear orders", "method": {"name": "r²SCAN+U (U = 3 eV on Cu)", "program": "dft", "known_error": "It can choose the wrong order, or give one to a crystal that really has none, and on three antiferromagnets of divalent Cu in our tests, r²SCAN with a U made the strongest coupling 1.3 to 1.9 times the measured one. Its competing phases and elements may have used any of our builds. Put on one zero, their energies agreed within 0.13 meV per atom in nine of ten, but about one magnetic run in fifty ended in another state."}, "notes": ["The moments are spins alone, and a site's is that within a sphere whose radius is about 0.4 of its atom's shortest bond.", "A label such as Cu1 counts that element's sites, in the structure's order.", "In our tests on ten oxides and oxychlorides of divalent Cu, the gap in r²SCAN with a U missed measured ones by 0.4 eV on average, and was from 1.0 too narrow to 0.4 too wide."], "caution": "Some of these results are doubtful; see the notes after them.", "structure": {"cell": {"a": 3.756, "b": 7.181, "c": 13.884, "alpha": 75.88, "beta": 82.98, "gamma": 74.83}, "sites": [["La", "2i", 0.2609, 0.3067, 0.2294], ["La", "2i", 0.375, 0.2738, 0.9634], ["La", "2i", 0.4566, 0.7522, 0.3037], ["Cu", "2i", 0.032, 0.6307, 0.5577], ["Cu", "2i", 0.0735, 0.9857, 0.8615], ["Cu", "2i", 0.2321, 0.9734, 0.5782], ["O", "1a", 0, 0, 0], ["O", "2i", 0.0708, 0.3445, 0.5769], ["O", "2i", 0.1146, 0.6565, 0.1758], ["O", "2i", 0.1547, 0.9767, 0.7194], ["O", "2i", 0.2207, 0.6253, 0.9166], ["O", "2i", 0.2348, 0.0817, 0.4305], ["O", "2i", 0.3146, 0.5954, 0.6721], ["O", "2i", 0.4266, 0.0154, 0.1383]], "relaxed_in": "r²SCAN+U (U = 3 eV on Cu)", "starting_structure": "a calculated one from the Alexandria database"}, "values": {"magnetic_order": "antiferromagnetic", "kind_of_order_is_decided_in_this_method": true, "net_moment_μB_per_formula_unit": 0.0, "site_moments_μB": {"Cu1": [0.63, -0.63], "Cu2": [0.59, -0.59], "Cu3": [0.63, -0.63], "O2": [0.17, -0.17], "O6": [0.15, -0.15], "O7": [0.06, -0.06]}, "list_of_orders": [{"order": "the ground state's order (spins opposed in all of the Cu3–Cu3 pairs at 2.79 Å, none of the Cu1–Cu1 pairs at 2.81 Å, none of the Cu3–Cu3 pairs at 2.84 Å, none of the Cu1–Cu3 pairs at 2.85 Å, all of the Cu2–Cu2 pairs at 3.76 Å, all of the Cu3–Cu3 pairs at 3.76 Å and all of the Cu2–Cu2 pairs at 3.86 Å)", "energy_meV_per_magnetic_atom": -89}, {"order": "spins opposed in none of the Cu3–Cu3 pairs at 2.79 Å, none of the Cu1–Cu1 pairs at 2.81 Å, all of the Cu3–Cu3 pairs at 2.84 Å, none of the Cu1–Cu3 pairs at 2.85 Å, all of the Cu2–Cu2 pairs at 3.76 Å, all of the Cu3–Cu3 pairs at 3.76 Å and all of the Cu2–Cu2 pairs at 3.86 Å", "energy_meV_per_magnetic_atom": -86}, {"order": "spins opposed in all of the Cu3–Cu3 pairs at 2.79 Å, all of the Cu1–Cu1 pairs at 2.81 Å, none of the Cu3–Cu3 pairs at 2.84 Å, none of the Cu1–Cu3 pairs at 2.85 Å, all of the Cu2–Cu2 pairs at 3.76 Å, all of the Cu3–Cu3 pairs at 3.76 Å and all of the Cu2–Cu2 pairs at 3.86 Å", "energy_meV_per_magnetic_atom": -84}, {"order": "parallel spins", "energy_meV_per_magnetic_atom": 0}]}, "ground_state": {"method": "r²SCAN+U", "program": "dft", "energy_above_hull_meV_per_atom": 26}, "notes_on_the_results": {"notes": ["By their coarse meshes of k-points, the list's energies can be several meV off.", "Another structure of this formula, a measured one (COD 2005541) in space group Pbam, lies 8 meV per atom below the crystal.", "Spins are opposed in all of the Cu3–Cu3 pairs at 2.80 Å and in none of the Cu1–Cu1 pairs at 2.82 Å. The pairs that O bridges at over 140° are Cu–O–Cu at 3.76 to 3.92 Å (154 to 180°), all opposed.", "This is the lowest state found from 47 collinear starts. The list's distances and energies, per Cu, are from rougher runs with fewer k-points, on the structure relaxed from parallel spins. With the two compared states relaxed and with the full k-points, this state lies 91 meV per Cu below parallel spins. The list leaves out further states, from −84 up. In the list, the state at 0 is a metal.", "The electrons with a U may settle in several states, and this is the lowest that a search found in this cell."]}}